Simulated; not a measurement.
{"material": "amorphous Sc₀.₉Si₀.₁O₁.₅₅ on 4H-SiC", "family": "amorphous insulators on GaN and silicon carbide", "design": {"channel": "4H-SiC", "host": "Sc", "guest": "Si", "share": 0.1, "nitrogen": 0}, "what": "one periodic stack of amorphous Sc₀.₉Si₀.₁O₁.₅₅ and 4H-SiC(0001), with two interfaces", "formula": "Sc36C120H24O74Si124", "method": "Quenched from the melt with the learned potential PET-MAD, and partly relaxed in r²SCAN with the channel's inner planes held. The barriers use this stack's line-up, HSE06 edges for the channel, and dielectric-dependent PBE0 edges for the vibrating glass. The channel is two mirrored halves, whose backs are capped with hydrogen and face each other across a gap.", "check_against_measurements": {"summary": "Barriers for holes were compared with 18 photoemission values from three groups, mostly of simple oxides on GaN. A change of insulator within one group's values was 0.63 eV off, against 1.03 eV for predicting no change, but among the metal oxides alone it was hardly better than predicting no change. Barriers for electrons failed the same check (1.6 eV off, no better than no change), and oxynitrides, the interface's own dipole and the other properties are unchecked.", "properties": {"barrier for holes": {"bar": "missed, with an error in a change of 0.63 eV, where 0.5 was allowed and predicting no change gives 1.03", "least_change_taken_as_resolved": "0.65 eV"}}, "failed": {"barrier for electrons": "an error in a change of 1.63 eV, against a bar of 0.50 and 1.60 for predicting no change"}}, "known_limit": "Against 12 measured cases on GaN and SiC, ten of this method's conduction edges were within about 0.8 eV, as often high as low. MgO's was about 3 eV too low, and that of an oxide of Al and Ti 1.5 eV too high. So a change in the barrier for electrons between insulators was no better than predicting none.", "caveats": ["By our own rule, a cell is partly crystallised if its cations' strongest Bragg peak is over half a perfect crystal's. Glassy ones have 0.15 to 0.4 of it, and some lie between.", "The hybrid's gaps of these glasses can miss those of real films by about 2 eV either way. Silica's is 9.9 eV against a measured 8.9 (Afanas'ev and Stesmans, 2000), and MgO's barriers on GaN are 2.3 eV for holes and 0.1 for electrons, against a measured 1.2 and 2.8 (Supardan and colleagues, 2019)."], "quench_ps": 13.8, "partly_crystallised": false, "strongest_bragg_peak_of_the_cations": 0.4, "barriers_ev": {"electrons": 0.653, "holes": 2.372}, "r2scan_gap_at_one_k_point_ev": 2.746, "largest_force_left_ev_angstrom": 0.123, "structure_from_learned_potential": {"lattice_angstrom": [[9.228, 5.328, 0.0], [-9.228, 5.328, 0.0], [0.0, 0.0, 46.333]], "sites_fractional": [["Si", 0.002, 0.5065, 0.5918], ["Si", 0.1651, 0.8377, 0.5914], ["Si", 0.9992, 0.0035, 0.591], ["Si", 0.1682, 0.3367, 0.5926], ["Si", 0.3325, 0.6727, 0.5917], ["Si", 0.3315, 0.169, 0.5921], ["Si", 0.4989, 0.5031, 0.5913], ["Si", 0.6688, 0.8351, 0.5913], ["Si", 0.5001, 0.0037, 0.592], ["Si", 0.6623, 0.3335, 0.5926], ["Si", 0.832, 0.6673, 0.5918], ["Si", 0.8317, 0.1686, 0.5924], ["C", 0.1669, 0.6712, 0.5775], ["C", 0.3338, 0.0038, 0.5783], ["C", 0.1667, 0.1705, 0.5783], ["C", 0.3321, 0.5037, 0.5786], ["C", 0.5013, 0.8368, 0.5787], ["C", 0.4976, 0.3353, 0.5782], ["C", 0.6661, 0.6681, 0.5778], ["C", 0.8327, 0.0034, 0.5779], ["C", 0.6665, 0.1694, 0.5784], ["C", 0.8317, 0.5002, 0.5788], ["C", 0.9976, 0.8353, 0.5779], ["C", 0.0004, 0.3358, 0.5794], ["Si", 0.1667, 0.6674, 0.5371], ["Si", 0.3336, 0.0008, 0.5374], ["Si", 0.1669, 0.1676, 0.5373], ["Si", 0.3328, 0.5004, 0.5374], ["Si", 0.5002, 0.834, 0.5374], ["Si", 0.4995, 0.3335, 0.5374], ["Si", 0.6666, 0.6668, 0.5371], ["Si", 0.833, 0.0006, 0.5372], ["Si", 0.6667, 0.1672, 0.5375], ["Si", 0.8329, 0.4998, 0.5376], ["Si", 0.9993, 0.8334, 0.5372], ["Si", 0.0, 0.3336, 0.5377], ["C", 0.1667, 0.5, 0.5236], ["C", 0.3333, 0.8333, 0.5236], ["C", 0.1667, 1.0, 0.5236], ["C", 0.3333, 0.3333, 0.5236], ["C", 0.5, 0.6667, 0.5236], ["C", 0.5, 0.1667, 0.5236], ["C", 0.6667, 0.5, 0.5236], ["C", 0.8333, 0.8333, 0.5236], ["C", 0.6667, 1.0, 0.5236], ["C", 0.8333, 0.3333, 0.5236], ["C", 0.0, 0.6667, 0.5236], ["C", 0.0, 0.1667, 0.5236], ["Si", 0.1667, 0.5, 0.4828], ["Si", 0.3333, 0.8333, 0.4828], ["Si", 0.1667, 1.0, 0.4828], ["Si", 0.3333, 0.3333, 0.4828], ["Si", 0.5, 0.6667, 0.4828], ["Si", 0.5, 0.1667, 0.4828], ["Si", 0.6667, 0.5, 0.4828], ["Si", 0.8333, 0.8333, 0.4828], ["Si", 0.6667, 1.0, 0.4828], ["Si", 0.8333, 0.3333, 0.4828], ["Si", 0.0, 0.6667, 0.4828], ["Si", 0.0, 0.1667, 0.4828], ["C", 0.1667, 0.6667, 0.4692], ["C", 0.3333, 0.0, 0.4692], ["C", 0.1667, 0.1667, 0.4692], ["C", 0.3333, 0.5, 0.4692], ["C", 0.5, 0.8333, 0.4692], ["C", 0.5, 0.3333, 0.4692], ["C", 0.6667, 0.6667, 0.4692], ["C", 0.8333, 0.0, 0.4692], ["C", 0.6667, 0.1667, 0.4692], ["C", 0.8333, 0.5, 0.4692], ["C", 0.0, 0.8333, 0.4692], ["C", 0.0, 0.3333, 0.4692], ["Si", 0.1667, 0.6667, 0.4284], ["Si", 0.3333, 0.0, 0.4284], ["Si", 0.1667, 0.1667, 0.4284], ["Si", 0.3333, 0.5, 0.4284], ["Si", 0.5, 0.8333, 0.4284], ["Si", 0.5, 0.3333, 0.4284], ["Si", 0.6667, 0.6667, 0.4284], ["Si", 0.8333, 0.0, 0.4284], ["Si", 0.6667, 0.1667, 0.4284], ["Si", 0.8333, 0.5, 0.4284], ["Si", 0.0, 0.8333, 0.4284], ["Si", 0.0, 0.3333, 0.4284], ["C", 1.0, 0.5, 0.415], ["C", 0.1667, 0.8333, 0.415], ["C", 0.0, 0.0, 0.415], ["C", 0.1667, 0.3333, 0.415], ["C", 0.3333, 0.6667, 0.415], ["C", 0.3333, 0.1667, 0.415], ["C", 0.5, 0.5, 0.415], ["C", 0.6667, 0.8333, 0.415], ["C", 0.5, 1.0, 0.415], ["C", 0.6667, 0.3333, 0.415], ["C", 0.8333, 0.6667, 0.415], ["C", 0.8333, 0.1667, 0.415], ["Si", 1.0, 0.5, 0.3741], ["Si", 0.1667, 0.8333, 0.3741], ["Si", 0.0, 0.0, 0.3741], ["Si", 0.1667, 0.3333, 0.3741], ["Si", 0.3333, 0.6667, 0.3741], ["Si", 0.3333, 0.1667, 0.3741], ["Si", 0.5, 0.5, 0.3741], ["Si", 0.6667, 0.8333, 0.3741], ["Si", 0.5, 1.0, 0.3741], ["Si", 0.6667, 0.3333, 0.3741], ["Si", 0.8333, 0.6667, 0.3741], ["Si", 0.8333, 0.1667, 0.3741], ["C", 0.1667, 0.6667, 0.3605], ["C", 0.3333, 0.0, 0.3605], ["C", 0.1667, 0.1667, 0.3605], ["C", 0.3333, 0.5, 0.3605], ["C", 0.5, 0.8333, 0.3605], ["C", 0.5, 0.3333, 0.3605], ["C", 0.6667, 0.6667, 0.3605], ["C", 0.8333, 0.0, 0.3605], ["C", 0.6667, 0.1667, 0.3605], ["C", 0.8333, 0.5, 0.3605], ["C", 0.0, 0.8333, 0.3605], ["C", 0.0, 0.3333, 0.3605], ["H", 0.1667, 0.6667, 0.3374], ["H", 0.3333, 0.0, 0.3374], ["H", 0.1667, 0.1667, 0.3374], ["H", 0.3333, 0.5, 0.3374], ["H", 0.5, 0.8333, 0.3374], ["H", 0.5, 0.3333, 0.3374], ["H", 0.6667, 0.6667, 0.3374], ["H", 0.8333, 0.0, 0.3374], ["H", 0.6667, 0.1667, 0.3374], ["H", 0.8333, 0.5, 0.3374], ["H", 0.0, 0.8333, 0.3374], ["H", 0.0, 0.3333, 0.3374], ["Si", 0.9978, 0.5017, 0.0001], ["Si", 0.1664, 0.8356, 0.9997], ["Si", 0.0002, 0.0021, 0.9997], ["Si", 0.1659, 0.333, 0.0002], ["Si", 0.3318, 0.6653, 0.0002], ["Si", 0.3319, 0.1681, 0.0008], ["Si", 0.4976, 0.4994, 0.9999], ["Si", 0.6671, 0.8365, 0.0002], ["Si", 0.4982, 0.0013, 0.9996], ["Si", 0.664, 0.3336, 0.9995], ["Si", 0.8358, 0.6719, 0.9987], ["Si", 0.8301, 0.1684, 0.999], ["C", 0.1655, 0.6669, 0.0134], ["C", 0.3329, 0.0013, 0.0135], ["C", 0.1656, 0.1677, 0.0138], ["C", 0.3322, 0.4995, 0.0141], ["C", 0.4989, 0.8341, 0.013], ["C", 0.4998, 0.3351, 0.0137], ["C", 0.6662, 0.6679, 0.0125], ["C", 0.8324, 0.0027, 0.0132], ["C", 0.6648, 0.1679, 0.0136], ["C", 0.8313, 0.5018, 0.0127], ["C", 0.9999, 0.8354, 0.0138], ["C", 0.9984, 0.3343, 0.0128], ["Si", 0.1663, 0.6666, 0.0542], ["Si", 0.3333, 0.0002, 0.0542], ["Si", 0.1664, 0.1667, 0.0544], ["Si", 0.3332, 0.4998, 0.0545], ["Si", 0.4999, 0.8336, 0.0541], ["Si", 0.5002, 0.3337, 0.0543], ["Si", 0.6668, 0.667, 0.0539], ["Si", 0.8331, 0.0006, 0.0541], ["Si", 0.6663, 0.1669, 0.0542], ["Si", 0.833, 0.5005, 0.0539], ["Si", 0.9999, 0.8336, 0.0541], ["Si", 0.9996, 0.3334, 0.054], ["C", 0.1667, 0.5, 0.0678], ["C", 0.3333, 0.8333, 0.0678], ["C", 0.1667, 1.0, 0.0678], ["C", 0.3333, 0.3333, 0.0678], ["C", 0.5, 0.6667, 0.0678], ["C", 0.5, 0.1667, 0.0678], ["C", 0.6667, 0.5, 0.0678], ["C", 0.8333, 0.8333, 0.0678], ["C", 0.6667, 1.0, 0.0678], ["C", 0.8333, 0.3333, 0.0678], ["C", 0.0, 0.6667, 0.0678], ["C", 0.0, 0.1667, 0.0678], ["Si", 0.1667, 0.5, 0.1087], ["Si", 0.3333, 0.8333, 0.1087], ["Si", 0.1667, 1.0, 0.1087], ["Si", 0.3333, 0.3333, 0.1087], ["Si", 0.5, 0.6667, 0.1087], ["Si", 0.5, 0.1667, 0.1087], ["Si", 0.6667, 0.5, 0.1087], ["Si", 0.8333, 0.8333, 0.1087], ["Si", 0.6667, 1.0, 0.1087], ["Si", 0.8333, 0.3333, 0.1087], ["Si", 0.0, 0.6667, 0.1087], ["Si", 0.0, 0.1667, 0.1087], ["C", 0.1667, 0.6667, 0.1223], ["C", 0.3333, 0.0, 0.1223], ["C", 0.1667, 0.1667, 0.1223], ["C", 0.3333, 0.5, 0.1223], ["C", 0.5, 0.8333, 0.1223], ["C", 0.5, 0.3333, 0.1223], ["C", 0.6667, 0.6667, 0.1223], ["C", 0.8333, 0.0, 0.1223], ["C", 0.6667, 0.1667, 0.1223], ["C", 0.8333, 0.5, 0.1223], ["C", 0.0, 0.8333, 0.1223], ["C", 0.0, 0.3333, 0.1223], ["Si", 0.1667, 0.6667, 0.163], ["Si", 0.3333, 0.0, 0.163], ["Si", 0.1667, 0.1667, 0.163], ["Si", 0.3333, 0.5, 0.163], ["Si", 0.5, 0.8333, 0.163], ["Si", 0.5, 0.3333, 0.163], ["Si", 0.6667, 0.6667, 0.163], ["Si", 0.8333, 0.0, 0.163], ["Si", 0.6667, 0.1667, 0.163], ["Si", 0.8333, 0.5, 0.163], ["Si", 0.0, 0.8333, 0.163], ["Si", 0.0, 0.3333, 0.163], ["C", 1.0, 0.5, 0.1765], ["C", 0.1667, 0.8333, 0.1765], ["C", 0.0, 0.0, 0.1765], ["C", 0.1667, 0.3333, 0.1765], ["C", 0.3333, 0.6667, 0.1765], ["C", 0.3333, 0.1667, 0.1765], ["C", 0.5, 0.5, 0.1765], ["C", 0.6667, 0.8333, 0.1765], ["C", 0.5, 1.0, 0.1765], ["C", 0.6667, 0.3333, 0.1765], ["C", 0.8333, 0.6667, 0.1765], ["C", 0.8333, 0.1667, 0.1765], ["Si", 1.0, 0.5, 0.2174], ["Si", 0.1667, 0.8333, 0.2174], ["Si", 0.0, 0.0, 0.2174], ["Si", 0.1667, 0.3333, 0.2174], ["Si", 0.3333, 0.6667, 0.2174], ["Si", 0.3333, 0.1667, 0.2174], ["Si", 0.5, 0.5, 0.2174], ["Si", 0.6667, 0.8333, 0.2174], ["Si", 0.5, 1.0, 0.2174], ["Si", 0.6667, 0.3333, 0.2174], ["Si", 0.8333, 0.6667, 0.2174], ["Si", 0.8333, 0.1667, 0.2174], ["C", 0.1667, 0.6667, 0.231], ["C", 0.3333, 0.0, 0.231], ["C", 0.1667, 0.1667, 0.231], ["C", 0.3333, 0.5, 0.231], ["C", 0.5, 0.8333, 0.231], ["C", 0.5, 0.3333, 0.231], ["C", 0.6667, 0.6667, 0.231], ["C", 0.8333, 0.0, 0.231], ["C", 0.6667, 0.1667, 0.231], ["C", 0.8333, 0.5, 0.231], ["C", 0.0, 0.8333, 0.231], ["C", 0.0, 0.3333, 0.231], ["H", 0.1667, 0.6667, 0.2541], ["H", 0.3333, 0.0, 0.2541], ["H", 0.1667, 0.1667, 0.2541], ["H", 0.3333, 0.5, 0.2541], ["H", 0.5, 0.8333, 0.2541], ["H", 0.5, 0.3333, 0.2541], ["H", 0.6667, 0.6667, 0.2541], ["H", 0.8333, 0.0, 0.2541], ["H", 0.6667, 0.1667, 0.2541], ["H", 0.8333, 0.5, 0.2541], ["H", 0.0, 0.8333, 0.2541], ["H", 0.0, 0.3333, 0.2541], ["O", 0.6087, 0.509, 0.731], ["O", 0.6669, 0.6943, 0.9114], ["Sc", 0.549, 0.8218, 0.7608], ["O", 0.8494, 0.6873, 0.9634], ["O", 0.789, 0.77, 0.8572], ["Sc", 0.9185, 0.1631, 0.8788], ["O", 0.1714, 0.3362, 0.9647], ["Sc", 0.3028, 0.7067, 0.819], ["O", 0.0191, 0.885, 0.8001], ["O", 0.1508, 0.6402, 0.9139], ["O", 0.8843, 0.3883, 0.6821], ["O", 0.2998, 0.1391, 0.6874], ["O", 0.8223, 0.1673, 0.7197], ["O", 0.8285, 0.1676, 0.6286], ["Sc", 0.9919, 0.3471, 0.6522], ["O", 0.9929, 0.5015, 0.9638], ["O", 0.6833, 0.8419, 0.627], ["O", 0.088, 0.875, 0.7479], ["O", 0.0409, 0.2173, 0.6813], ["O", 0.4258, 0.6487, 0.7369], ["Sc", 0.9012, 0.9114, 0.7596], ["O", 0.6599, 0.3276, 0.9638], ["Sc", 0.5039, 0.6661, 0.9388], ["O", 0.4414, 0.6925, 0.7921], ["O", 0.9633, 0.8027, 0.9103], ["O", 0.1712, 0.5265, 0.6742], ["Sc", 0.8204, 0.338, 0.9354], ["O", 0.1705, 0.5162, 0.8024], ["Sc", 0.7101, 0.2705, 0.7056], ["Sc", 0.9348, 0.2951, 0.7538], ["O", 0.8532, 0.506, 0.9052], ["Sc", 0.0238, 0.6967, 0.9377], ["O", 0.4624, 0.7536, 0.8545], ["O", 0.1762, 0.6383, 0.8571], ["O", 0.8206, 0.6621, 0.6272], ["Sc", 0.8531, 0.8353, 0.6543], ["O", 0.4308, 0.478, 0.685], ["Sc", 0.1735, 0.7063, 0.6536], ["O", 0.8109, 0.9947, 0.9095], ["O", 0.1184, 0.4512, 0.7414], ["O", 0.3393, 0.1802, 0.9657], ["Sc", 0.3294, 0.689, 0.8878], ["Sc", 0.7951, 0.6505, 0.8897], ["O", 0.8387, 0.4098, 0.7417], ["O", 0.5017, 0.0065, 0.9642], ["Si", 0.4609, 0.9125, 0.6969], ["Sc", 0.0443, 0.5248, 0.7082], ["O", 0.0321, 0.943, 0.678], ["Sc", 0.1582, 0.489, 0.9397], ["Sc", 0.3404, 0.5261, 0.6532], ["O", 0.5081, 0.8026, 0.6833], ["O", 0.5425, 0.2253, 0.7367], ["Sc", 0.6485, 0.4989, 0.6533], ["Sc", 0.4885, 0.1685, 0.9381], ["Sc", 0.6505, 0.8359, 0.8768], ["Sc", 0.6613, 0.9829, 0.6517], ["O", 0.6689, 0.84, 0.9638], ["Sc", 0.4515, 0.0569, 0.764], ["Si", 0.9145, 0.1009, 0.7032], ["Sc", 0.3332, 0.3316, 0.9377], ["Sc", 0.6586, 0.0058, 0.9363], ["Sc", 0.2973, 0.5087, 0.7668], ["O", 0.2758, 0.0893, 0.7789], ["Sc", 0.0076, 0.4946, 0.8806], ["O", 0.3311, 0.3315, 0.7503], ["O", 0.8052, 0.9423, 0.796], ["O", 0.4957, 0.5072, 0.627], ["O", 0.9996, 0.0086, 0.6262], ["O", 0.5847, 0.0202, 0.7846], ["O", 0.3232, 0.1653, 0.628], ["O", 0.1649, 0.8315, 0.9649], ["O", 0.9506, 0.3309, 0.8537], ["O", 0.9954, 0.003, 0.965], ["Sc", 0.086, 0.326, 0.822], ["O", 0.0691, 0.7043, 0.6926], ["O", 0.7243, 0.6714, 0.6788], ["O", 0.9161, 0.2394, 0.7949], ["O", 0.7543, 0.0151, 0.8522], ["O", 0.8018, 0.9754, 0.6811], ["O", 0.5822, 0.3263, 0.6812], ["O", 0.5858, 0.0745, 0.6839], ["O", 0.2567, 0.3194, 0.802], ["O", 0.2621, 0.8526, 0.7904], ["O", 0.8183, 0.1722, 0.9637], ["O", 0.3299, 0.6776, 0.6274], ["Si", 0.3446, 0.2689, 0.7815], ["O", 0.4883, 0.4964, 0.9641], ["Sc", 0.7435, 0.0743, 0.8118], ["Sc", 0.5838, 0.6657, 0.7091], ["O", 0.1742, 0.3397, 0.6294], ["O", 0.0156, 0.5169, 0.6272], ["O", 0.6411, 0.327, 0.6277], ["O", 0.5087, 0.827, 0.9121], ["O", 0.5092, 0.0124, 0.6277], ["Sc", 0.1514, 0.1338, 0.6568], ["Sc", 0.8584, 0.868, 0.9371], ["Sc", 0.4308, 0.3272, 0.7109], ["O", 0.3318, 0.6524, 0.965], ["O", 0.4477, 0.9212, 0.7319], ["O", 0.9859, 0.0742, 0.7322], ["O", 0.992, 0.3424, 0.9113], ["O", 0.0386, 0.1337, 0.8489], ["O", 0.4222, 0.2633, 0.9123], ["Sc", 0.6624, 0.4156, 0.7582], ["O", 0.1627, 0.8382, 0.6261], ["Si", 0.1552, 0.9109, 0.7807], ["O", 0.6571, 0.1693, 0.9165], ["Sc", 0.1553, 0.9133, 0.7034], ["Sc", 0.4618, 0.1441, 0.656], ["Sc", 0.9156, 0.9357, 0.8315], ["O", 0.5118, 0.3173, 0.7896], ["O", 0.3215, 0.9008, 0.68], ["O", 0.3295, 0.5156, 0.9148], ["O", 0.7144, 0.8122, 0.7414]]}, "structure_after_r2scan": {"lattice_angstrom": [[9.228, 5.328, 0.0], [-9.228, 5.328, 0.0], [0.0, 0.0, 46.333]], "sites_fractional": [["Si", 0.0018, 0.5021, 0.5919], ["Si", 0.1651, 0.8337, 0.5915], ["Si", 0.9997, 0.0005, 0.5908], ["Si", 0.1698, 0.3339, 0.5924], ["Si", 0.3328, 0.6691, 0.5916], ["Si", 0.3326, 0.1658, 0.5917], ["Si", 0.4998, 0.5008, 0.591], ["Si", 0.6693, 0.8317, 0.5909], ["Si", 0.5009, 0.0002, 0.5918], ["Si", 0.6622, 0.3304, 0.5923], ["Si", 0.8316, 0.6636, 0.5915], ["Si", 0.8319, 0.1652, 0.5922], ["C", 0.1666, 0.6676, 0.5777], ["C", 0.334, 0.0001, 0.5784], ["C", 0.1675, 0.1676, 0.5783], ["C", 0.3329, 0.5013, 0.5784], ["C", 0.5015, 0.8335, 0.5786], ["C", 0.4981, 0.3331, 0.578], ["C", 0.6666, 0.6654, 0.5775], ["C", 0.8333, 0.0006, 0.5777], ["C", 0.6668, 0.1667, 0.5783], ["C", 0.8323, 0.4972, 0.5788], ["C", 0.9981, 0.8324, 0.578], ["C", 0.0009, 0.3327, 0.5794], ["Si", 0.1666, 0.6668, 0.5372], ["Si", 0.3336, 0.0001, 0.5374], ["Si", 0.167, 0.1671, 0.5373], ["Si", 0.3329, 0.5, 0.5373], ["Si", 0.5002, 0.8334, 0.5374], ["Si", 0.4995, 0.3331, 0.5373], ["Si", 0.6667, 0.6664, 0.537], ["Si", 0.8331, 0.0002, 0.5371], ["Si", 0.6668, 0.1668, 0.5374], ["Si", 0.833, 0.4993, 0.5376], ["Si", 0.9994, 0.8328, 0.5373], ["Si", 0.0001, 0.333, 0.5377], ["C", 0.1667, 0.5, 0.5236], ["C", 0.3333, 0.8333, 0.5236], ["C", 0.1667, 1.0, 0.5236], ["C", 0.3333, 0.3333, 0.5236], ["C", 0.5, 0.6667, 0.5236], ["C", 0.5, 0.1667, 0.5236], ["C", 0.6667, 0.5, 0.5236], ["C", 0.8333, 0.8333, 0.5236], ["C", 0.6667, 1.0, 0.5236], ["C", 0.8333, 0.3333, 0.5236], ["C", 0.0, 0.6667, 0.5236], ["C", 0.0, 0.1667, 0.5236], ["Si", 0.1667, 0.5, 0.4828], ["Si", 0.3333, 0.8333, 0.4828], ["Si", 0.1667, 1.0, 0.4828], ["Si", 0.3333, 0.3333, 0.4828], ["Si", 0.5, 0.6667, 0.4828], ["Si", 0.5, 0.1667, 0.4828], ["Si", 0.6667, 0.5, 0.4828], ["Si", 0.8333, 0.8333, 0.4828], ["Si", 0.6667, 1.0, 0.4828], ["Si", 0.8333, 0.3333, 0.4828], ["Si", 0.0, 0.6667, 0.4828], ["Si", 0.0, 0.1667, 0.4828], ["C", 0.1667, 0.6667, 0.4692], ["C", 0.3333, 0.0, 0.4692], ["C", 0.1667, 0.1667, 0.4692], ["C", 0.3333, 0.5, 0.4692], ["C", 0.5, 0.8333, 0.4692], ["C", 0.5, 0.3333, 0.4692], ["C", 0.6667, 0.6667, 0.4692], ["C", 0.8333, 0.0, 0.4692], ["C", 0.6667, 0.1667, 0.4692], ["C", 0.8333, 0.5, 0.4692], ["C", 0.0, 0.8333, 0.4692], ["C", 0.0, 0.3333, 0.4692], ["Si", 0.1667, 0.6667, 0.4284], ["Si", 0.3333, 0.0, 0.4284], ["Si", 0.1667, 0.1667, 0.4284], ["Si", 0.3333, 0.5, 0.4284], ["Si", 0.5, 0.8333, 0.4284], ["Si", 0.5, 0.3333, 0.4284], ["Si", 0.6667, 0.6667, 0.4284], ["Si", 0.8333, 0.0, 0.4284], ["Si", 0.6667, 0.1667, 0.4284], ["Si", 0.8333, 0.5, 0.4284], ["Si", 0.0, 0.8333, 0.4284], ["Si", 0.0, 0.3333, 0.4284], ["C", 1.0, 0.5, 0.415], ["C", 0.1667, 0.8333, 0.415], ["C", 0.0, 0.0, 0.415], ["C", 0.1667, 0.3333, 0.415], ["C", 0.3333, 0.6667, 0.415], ["C", 0.3333, 0.1667, 0.415], ["C", 0.5, 0.5, 0.415], ["C", 0.6667, 0.8333, 0.415], ["C", 0.5, 1.0, 0.415], ["C", 0.6667, 0.3333, 0.415], ["C", 0.8333, 0.6667, 0.415], ["C", 0.8333, 0.1667, 0.415], ["Si", 1.0, 0.5, 0.3741], ["Si", 0.1667, 0.8333, 0.3741], ["Si", 0.0, 0.0, 0.3741], ["Si", 0.1667, 0.3333, 0.3741], ["Si", 0.3333, 0.6667, 0.3741], ["Si", 0.3333, 0.1667, 0.3741], ["Si", 0.5, 0.5, 0.3741], ["Si", 0.6667, 0.8333, 0.3741], ["Si", 0.5, 1.0, 0.3741], ["Si", 0.6667, 0.3333, 0.3741], ["Si", 0.8333, 0.6667, 0.3741], ["Si", 0.8333, 0.1667, 0.3741], ["C", 0.1667, 0.6667, 0.3605], ["C", 0.3333, 0.0, 0.3605], ["C", 0.1667, 0.1667, 0.3605], ["C", 0.3333, 0.5, 0.3605], ["C", 0.5, 0.8333, 0.3605], ["C", 0.5, 0.3333, 0.3605], ["C", 0.6667, 0.6667, 0.3605], ["C", 0.8333, 0.0, 0.3605], ["C", 0.6667, 0.1667, 0.3605], ["C", 0.8333, 0.5, 0.3605], ["C", 0.0, 0.8333, 0.3605], ["C", 0.0, 0.3333, 0.3605], ["H", 0.1667, 0.6667, 0.3374], ["H", 0.3333, 0.0, 0.3374], ["H", 0.1667, 0.1667, 0.3374], ["H", 0.3333, 0.5, 0.3374], ["H", 0.5, 0.8333, 0.3374], ["H", 0.5, 0.3333, 0.3374], ["H", 0.6667, 0.6667, 0.3374], ["H", 0.8333, 0.0, 0.3374], ["H", 0.6667, 0.1667, 0.3374], ["H", 0.8333, 0.5, 0.3374], ["H", 0.0, 0.8333, 0.3374], ["H", 0.0, 0.3333, 0.3374], ["Si", 0.9986, 0.5, 0.0002], ["Si", 0.1673, 0.8344, 0.9996], ["Si", 0.0009, 0.0006, 0.9996], ["Si", 0.1668, 0.3311, 0.0002], ["Si", 0.3322, 0.6638, 0.0001], ["Si", 0.3327, 0.1664, 0.0008], ["Si", 0.4986, 0.4979, 0.0001], ["Si", 0.6678, 0.8346, 0.0004], ["Si", 0.4989, 0.9995, 0.9996], ["Si", 0.6649, 0.332, 0.9995], ["Si", 0.8367, 0.6699, 0.9988], ["Si", 0.8309, 0.1665, 0.9991], ["C", 0.1662, 0.6658, 0.0132], ["C", 0.3335, 0.9999, 0.0134], ["C", 0.1663, 0.1661, 0.0137], ["C", 0.3329, 0.4984, 0.014], ["C", 0.4995, 0.8326, 0.0129], ["C", 0.5006, 0.3336, 0.0136], ["C", 0.6672, 0.6665, 0.0125], ["C", 0.8333, 0.0012, 0.0131], ["C", 0.6656, 0.1664, 0.0135], ["C", 0.8322, 0.5002, 0.0126], ["C", 0.0009, 0.8343, 0.0136], ["C", 0.9993, 0.3328, 0.0126], ["Si", 0.1664, 0.6663, 0.0541], ["Si", 0.3333, 0.9999, 0.0542], ["Si", 0.1665, 0.1663, 0.0543], ["Si", 0.3332, 0.4995, 0.0544], ["Si", 0.4999, 0.8333, 0.0541], ["Si", 0.5003, 0.3334, 0.0543], ["Si", 0.6669, 0.6666, 0.0539], ["Si", 0.8332, 0.0003, 0.054], ["Si", 0.6663, 0.1665, 0.0541], ["Si", 0.833, 0.5001, 0.0539], ["Si", 0.0001, 0.8335, 0.0541], ["Si", 0.9997, 0.3331, 0.054], ["C", 0.1667, 0.5, 0.0678], ["C", 0.3333, 0.8333, 0.0678], ["C", 0.1667, 1.0, 0.0678], ["C", 0.3333, 0.3333, 0.0678], ["C", 0.5, 0.6667, 0.0678], ["C", 0.5, 0.1667, 0.0678], ["C", 0.6667, 0.5, 0.0678], ["C", 0.8333, 0.8333, 0.0678], ["C", 0.6667, 1.0, 0.0678], ["C", 0.8333, 0.3333, 0.0678], ["C", 0.0, 0.6667, 0.0678], ["C", 0.0, 0.1667, 0.0678], ["Si", 0.1667, 0.5, 0.1087], ["Si", 0.3333, 0.8333, 0.1087], ["Si", 0.1667, 1.0, 0.1087], ["Si", 0.3333, 0.3333, 0.1087], ["Si", 0.5, 0.6667, 0.1087], ["Si", 0.5, 0.1667, 0.1087], ["Si", 0.6667, 0.5, 0.1087], ["Si", 0.8333, 0.8333, 0.1087], ["Si", 0.6667, 1.0, 0.1087], ["Si", 0.8333, 0.3333, 0.1087], ["Si", 0.0, 0.6667, 0.1087], ["Si", 0.0, 0.1667, 0.1087], ["C", 0.1667, 0.6667, 0.1223], ["C", 0.3333, 0.0, 0.1223], ["C", 0.1667, 0.1667, 0.1223], ["C", 0.3333, 0.5, 0.1223], ["C", 0.5, 0.8333, 0.1223], ["C", 0.5, 0.3333, 0.1223], ["C", 0.6667, 0.6667, 0.1223], ["C", 0.8333, 0.0, 0.1223], ["C", 0.6667, 0.1667, 0.1223], ["C", 0.8333, 0.5, 0.1223], ["C", 0.0, 0.8333, 0.1223], ["C", 0.0, 0.3333, 0.1223], ["Si", 0.1667, 0.6667, 0.163], ["Si", 0.3333, 0.0, 0.163], ["Si", 0.1667, 0.1667, 0.163], ["Si", 0.3333, 0.5, 0.163], ["Si", 0.5, 0.8333, 0.163], ["Si", 0.5, 0.3333, 0.163], ["Si", 0.6667, 0.6667, 0.163], ["Si", 0.8333, 0.0, 0.163], ["Si", 0.6667, 0.1667, 0.163], ["Si", 0.8333, 0.5, 0.163], ["Si", 0.0, 0.8333, 0.163], ["Si", 0.0, 0.3333, 0.163], ["C", 1.0, 0.5, 0.1765], ["C", 0.1667, 0.8333, 0.1765], ["C", 0.0, 0.0, 0.1765], ["C", 0.1667, 0.3333, 0.1765], ["C", 0.3333, 0.6667, 0.1765], ["C", 0.3333, 0.1667, 0.1765], ["C", 0.5, 0.5, 0.1765], ["C", 0.6667, 0.8333, 0.1765], ["C", 0.5, 1.0, 0.1765], ["C", 0.6667, 0.3333, 0.1765], ["C", 0.8333, 0.6667, 0.1765], ["C", 0.8333, 0.1667, 0.1765], ["Si", 1.0, 0.5, 0.2174], ["Si", 0.1667, 0.8333, 0.2174], ["Si", 0.0, 0.0, 0.2174], ["Si", 0.1667, 0.3333, 0.2174], ["Si", 0.3333, 0.6667, 0.2174], ["Si", 0.3333, 0.1667, 0.2174], ["Si", 0.5, 0.5, 0.2174], ["Si", 0.6667, 0.8333, 0.2174], ["Si", 0.5, 1.0, 0.2174], ["Si", 0.6667, 0.3333, 0.2174], ["Si", 0.8333, 0.6667, 0.2174], ["Si", 0.8333, 0.1667, 0.2174], ["C", 0.1667, 0.6667, 0.231], ["C", 0.3333, 0.0, 0.231], ["C", 0.1667, 0.1667, 0.231], ["C", 0.3333, 0.5, 0.231], ["C", 0.5, 0.8333, 0.231], ["C", 0.5, 0.3333, 0.231], ["C", 0.6667, 0.6667, 0.231], ["C", 0.8333, 0.0, 0.231], ["C", 0.6667, 0.1667, 0.231], ["C", 0.8333, 0.5, 0.231], ["C", 0.0, 0.8333, 0.231], ["C", 0.0, 0.3333, 0.231], ["H", 0.1667, 0.6667, 0.2541], ["H", 0.3333, 0.0, 0.2541], ["H", 0.1667, 0.1667, 0.2541], ["H", 0.3333, 0.5, 0.2541], ["H", 0.5, 0.8333, 0.2541], ["H", 0.5, 0.3333, 0.2541], ["H", 0.6667, 0.6667, 0.2541], ["H", 0.8333, 0.0, 0.2541], ["H", 0.6667, 0.1667, 0.2541], ["H", 0.8333, 0.5, 0.2541], ["H", 0.0, 0.8333, 0.2541], ["H", 0.0, 0.3333, 0.2541], ["O", 0.614, 0.4948, 0.731], ["O", 0.6656, 0.6861, 0.9119], ["Sc", 0.5523, 0.8079, 0.7607], ["O", 0.8505, 0.6827, 0.9634], ["O", 0.7909, 0.7574, 0.8575], ["Sc", 0.9212, 0.1524, 0.8795], ["O", 0.1728, 0.3329, 0.9646], ["Sc", 0.3106, 0.6899, 0.8196], ["O", 0.0265, 0.8662, 0.8015], ["O", 0.1521, 0.6344, 0.9131], ["O", 0.8885, 0.368, 0.6825], ["O", 0.3072, 0.1265, 0.6865], ["O", 0.8333, 0.1533, 0.7211], ["O", 0.8293, 0.161, 0.6283], ["Sc", 0.9979, 0.3358, 0.6518], ["O", 0.9947, 0.4987, 0.9635], ["O", 0.6838, 0.8357, 0.6266], ["O", 0.0821, 0.8429, 0.7487], ["O", 0.0467, 0.2048, 0.6811], ["O", 0.4299, 0.634, 0.7366], ["Sc", 0.9065, 0.8949, 0.76], ["O", 0.6614, 0.3251, 0.9636], ["Sc", 0.5044, 0.6627, 0.9395], ["O", 0.4483, 0.6768, 0.7919], ["O", 0.9623, 0.7947, 0.9105], ["O", 0.1749, 0.5171, 0.6742], ["Sc", 0.821, 0.3316, 0.9359], ["O", 0.1785, 0.4995, 0.8018], ["Sc", 0.7136, 0.2523, 0.706], ["Sc", 0.9382, 0.287, 0.7553], ["O", 0.8542, 0.4964, 0.9048], ["Sc", 0.0268, 0.6925, 0.9382], ["O", 0.466, 0.7406, 0.8544], ["O", 0.1802, 0.6196, 0.8563], ["O", 0.8184, 0.6548, 0.6268], ["Sc", 0.8559, 0.8277, 0.6535], ["O", 0.4434, 0.4662, 0.6836], ["Sc", 0.1691, 0.6939, 0.6532], ["O", 0.8112, 0.9867, 0.9096], ["O", 0.1219, 0.4355, 0.7411], ["O", 0.341, 0.1771, 0.9655], ["Sc", 0.3316, 0.6791, 0.8881], ["Sc", 0.7929, 0.6392, 0.8908], ["O", 0.8387, 0.3945, 0.7418], ["O", 0.5026, 0.0028, 0.9641], ["Si", 0.4609, 0.8945, 0.697], ["Sc", 0.047, 0.5102, 0.708], ["O", 0.0388, 0.9302, 0.6764], ["Sc", 0.1598, 0.4848, 0.94], ["Sc", 0.3483, 0.5255, 0.6534], ["O", 0.51, 0.7862, 0.683], ["O", 0.5449, 0.2099, 0.7361], ["Sc", 0.646, 0.4912, 0.6537], ["Sc", 0.4908, 0.1651, 0.9386], ["Sc", 0.6531, 0.826, 0.8775], ["Sc", 0.6647, 0.9761, 0.6513], ["O", 0.6694, 0.836, 0.9638], ["Sc", 0.4568, 0.0444, 0.7646], ["Si", 0.9215, 0.0866, 0.7031], ["Sc", 0.3366, 0.3287, 0.9383], ["Sc", 0.6601, 0.0016, 0.9368], ["Sc", 0.3028, 0.4935, 0.7666], ["O", 0.2701, 0.0676, 0.7759], ["Sc", 0.0086, 0.4832, 0.8808], ["O", 0.3398, 0.3188, 0.7504], ["O", 0.8178, 0.9315, 0.7966], ["O", 0.4982, 0.5051, 0.6266], ["O", 0.0007, 0.0045, 0.626], ["O", 0.5956, 0.0098, 0.7837], ["O", 0.3277, 0.1605, 0.6276], ["O", 0.1673, 0.8298, 0.9647], ["O", 0.9545, 0.3187, 0.8537], ["O", 0.9966, 0.0007, 0.9648], ["Sc", 0.0928, 0.3126, 0.8231], ["O", 0.0601, 0.6856, 0.692], ["O", 0.7305, 0.6649, 0.6788], ["O", 0.9236, 0.2262, 0.7957], ["O", 0.7569, 0.005, 0.8527], ["O", 0.8056, 0.9669, 0.6804], ["O", 0.5924, 0.3175, 0.6815], ["O", 0.5837, 0.0584, 0.6839], ["O", 0.257, 0.2946, 0.8021], ["O", 0.2723, 0.8403, 0.7903], ["O", 0.8195, 0.1681, 0.9636], ["O", 0.3294, 0.6711, 0.6273], ["Si", 0.3438, 0.246, 0.7812], ["O", 0.4903, 0.494, 0.9642], ["Sc", 0.7499, 0.0596, 0.8121], ["Sc", 0.5913, 0.6531, 0.7096], ["O", 0.1791, 0.3372, 0.6291], ["O", 0.0147, 0.5067, 0.6273], ["O", 0.6391, 0.3213, 0.6274], ["O", 0.5101, 0.8216, 0.9117], ["O", 0.5117, 0.0063, 0.6275], ["Sc", 0.157, 0.1227, 0.6564], ["Sc", 0.8594, 0.8611, 0.938], ["Sc", 0.4363, 0.3129, 0.7104], ["O", 0.3317, 0.6498, 0.9648], ["O", 0.4541, 0.9071, 0.7321], ["O", 0.9932, 0.0447, 0.7299], ["O", 0.994, 0.3346, 0.9114], ["O", 0.0417, 0.1202, 0.8498], ["O", 0.4271, 0.2622, 0.9126], ["Sc", 0.6624, 0.3976, 0.7584], ["O", 0.1621, 0.8308, 0.6264], ["Si", 0.1573, 0.8889, 0.7808], ["O", 0.658, 0.1639, 0.9164], ["Sc", 0.1513, 0.8941, 0.7035], ["Sc", 0.4704, 0.1412, 0.6551], ["Sc", 0.9235, 0.922, 0.8326], ["O", 0.5091, 0.2844, 0.7892], ["O", 0.3164, 0.8762, 0.6815], ["O", 0.3311, 0.5107, 0.9147], ["O", 0.7191, 0.799, 0.742]]}, "definitions": "The barrier for holes is the channel's valence edge less the insulator's, and that for electrons is the insulator's conduction edge less the channel's. By our own rule, the glass's valence edge passes over one filled level for every 20 anions, which in oxides usually puts it 0.2 to 0.7 eV under the highest, and with nitrogen can put it further. Its conduction edge passes over up to as many empty levels that are spread over fewer than ten atoms.", "run_times": ["r²SCAN and HSE06 on the channel's crystal (8 atoms): 8 s on 16 vCPUs (Intel Xeon).", "melt, quench and vibrations of the glass with PET-MAD, 6 runs (107 atoms): 1,843 to 2,151 s each on 4 vCPUs (AMD EPYC).", "r²SCAN relaxation of the glass in the DFT code, 6 runs (107 atoms): 164 to 900 s each on 16 vCPUs (AMD EPYC, Intel Xeon).", "levels of the glass in the DFT code, once with HSE06 and twice with dielectric-dependent PBE0, 6 runs (107 atoms): 231 to 603 s each on 16 vCPUs (AMD EPYC, Intel Xeon).", "melt and quench of the insulator on the channel with PET-MAD, 10 runs (282 atoms): 779 to 1,860 s each on 16 vCPUs (AMD EPYC, Intel Xeon).", "r²SCAN relaxation of the stack in the DFT code, 10 runs (378 atoms): 153 to 546 s each on 16 vCPUs (AMD EPYC, Intel Xeon)."]}